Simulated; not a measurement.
{"formula": "RaHfF6", "space_group": "R-3m", "property": "electric field gradients and quadrupole couplings", "method": {"name": "r²SCAN", "program": "dft", "known_error": "In our tests on 74 crystals, 83 quadrupole couplings of various elements lay typically 10% from the measured ones, and within 25% four times in five, though small ones can be far off."}, "notes": ["The gradients are for atoms at rest. Vzz is the tensor's principal value of largest size. A coupling is the size of eQVzz/h, for the isotope's tabulated quadrupole moment Q (Stone, IAEA, INDC(NDS)-0833, 2021).", "Spin–orbit coupling is left out, which can move the gradients at and beside Hf. In our tests it moved some heavy elements' by next to nothing, and Bi's in Bi₂Se₃ by over half.", "We haven't compared a gradient at Ra with measurement, so the known error doesn't cover it.", "The remaining notes are on the crystal's structure and ground state.", "Nearly all the compounds of Ra from which the hull is built are copies of like elements' compounds, so a missing competing phase is likelier than usual.", "The gap of a halide in r²SCAN is typically 25 to 35% too narrow, by our tests."], "caution": "Some of these results are doubtful; see the notes after them.", "structure": {"cell": {"a": 7.674, "c": 7.644}, "sites": [["Ra", "3a", 0, 0, 0], ["Hf", "3b", 0, 0, 0.5], ["F", "18h", 0.1187, 0.8813, 0.6611]], "relaxed_in": "r²SCAN", "starting_structure": "a guess, made by putting other elements into another crystal's structure, with its cell estimated from like compounds, by learned potentials and a fit to DFT's volumes"}, "values": {"sites": {"Ra": {"Vzz_1e21_V_per_m2": 20.9, "asymmetry": 0.0}, "Hf": {"Vzz_1e21_V_per_m2": -13.6, "asymmetry": 0.0, "Vzz_axis": "along c", "isotope": "177Hf", "quadrupole_coupling_size_MHz": 1109, "highest_NQR_line_MHz": 238}, "F": {"Vzz_1e21_V_per_m2": -2.87, "asymmetry": 0.95}}}, "ground_state": {"method": "r²SCAN", "program": "dft", "energy_above_hull_meV_per_atom": 0, "magnetic_order": "none"}, "notes_on_the_results": {"notes": ["Where the asymmetry is near 1, Vzz's sign and axis say little."]}, "run_times": {"this_property": ["r²SCAN single point with electric field gradients (8 atoms, 320 k-points): 8 s on 4 vCPUs (AMD EPYC)."]}}